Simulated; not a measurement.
{"formula": "Y2MnSi2", "space_group": "C2/m", "property": "electric field gradients and quadrupole couplings", "method": {"name": "r²SCAN", "program": "dft", "known_error": "In our tests on 74 crystals, none a known magnet or with a U, 83 quadrupole couplings lay typically 10% from the measured ones, but small ones can be far off, and in four salts with nearly degenerate d orbitals Fe's Mössbauer splittings were mostly 1.6 to 3 times too large."}, "notes": ["The gradients are for atoms at rest. Vzz is the tensor's principal value of largest size. A coupling is the size of eQVzz/h, for the isotope's tabulated quadrupole moment Q (Stone, IAEA, INDC(NDS)-0833, 2021). A site's number counts its element's sites in the structure's order.", "The gradients are those of the magnetic state, whose order, uneven filling of the orbitals or slight distortion can give a site a gradient or an asymmetry that the structure's symmetry forbids. Where it makes a site's atoms differ, the largest is given. An NQR line leaves out the hyperfine field of that order, which would split it.", "The remaining notes are on the crystal's structure and ground state.", "r²SCAN can give a metal moments that are too large, or that the real one lacks, and can choose the wrong order."], "caution": "Some of these results are doubtful; see the notes after them.", "structure": {"cell": {"a": 10.788, "b": 4.211, "c": 10.064, "beta": 117.93}, "sites": [["Y", "4i", 0.005, 0, 0.1777], ["Y", "4i", 0.1871, 0, 0.6068], ["Mn", "4i", 0.274, 0, 0.1305], ["Si", "4i", 0.3633, 0, 0.9367], ["Si", "4i", 0.4892, 0, 0.6154]], "relaxed_in": "r²SCAN", "starting_structure": "a calculated one, made by putting other elements into a structure from the Materials Project or the Crystallography Open Database and relaxing it with the learned potential PET-OMat"}, "values": {"sites": {"Y1": {"Vzz_1e21_V_per_m2": -1.54, "asymmetry": 0.23}, "Y2": {"Vzz_1e21_V_per_m2": -3.15, "asymmetry": 0.39}, "Mn": {"Vzz_1e21_V_per_m2": -1.86, "asymmetry": 0.8, "Vzz_axis": "at 58° to its shortest bond (to Si)", "isotope": "55Mn", "quadrupole_coupling_size_MHz": 14.9, "highest_NQR_line_MHz": 4.06}, "Si1": {"Vzz_1e21_V_per_m2": 3.66, "asymmetry": 0.26}, "Si2": {"Vzz_1e21_V_per_m2": 2.94, "asymmetry": 0.72}}}, "ground_state": {"method": "r²SCAN", "program": "dft", "energy_above_hull_meV_per_atom": 0, "magnetic_order": "antiferromagnetic"}, "notes_on_the_results": {"notes": ["By Löwdin's projections, Mn's d orbitals hold 5.62 electrons, and dxy + dx²−y² − (dxz + dyz)/2 − dz² is −0.06, with z along the axis of Vzz. These counts move charge from anions to cations, so they compare only between sites with like neighbours, and to about 0.03 electron. A positive imbalance makes Vzz more positive, but uneven p orbitals, which aren't counted, often outweigh it.", "At Y1, Y2, Si1 and Si2, a coarser mesh of k-points may change the gradient by up to a quarter, or by 0.04 × 10²¹ V/m² where it is small.", "Where the asymmetry is near 1, Vzz's sign and axis say little."]}, "run_times": {"this_property": ["r²SCAN single point with electric field gradients, 2 runs (10 atoms, spin-polarised): 1.7 min (1,080 k-points) and 4.0 min (2,160 k-points) on 16 vCPUs (AMD EPYC).", "r²SCAN single point (10 atoms, 480 k-points, spin-polarised): 73 s on 16 vCPUs (AMD EPYC).", "Together these used 1.8 vCPU-hours."]}}